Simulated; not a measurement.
{"formula": "La3Ni2Zn", "space_group": "P2_1/c", "property": "orbital make-up of the electronic states", "method": {"name": "r²SCAN, with Löwdin's projections of the states", "program": "our DFT code", "known_error": "In our tests on 61 crystals, our DFT code and VASP agreed within 0.05 eV on a centre and 1 point on a share nine times in ten, but another choice of orbitals often changes a share by 10 to 60% of itself, and typically moves a centre by 0.1 eV, or by 0.3 for an early metal's d and 0.7 for a metal's p."}, "notes": ["Our DFT code projects the states on free atoms' orbitals, made orthogonal by Löwdin's method, and our own script averages over energy, so counts and shares are approximate.", "A shell's centre is the mean energy of the middle 80% of its filled states, over all its element's atoms, and its marks are the means around their 10% and 90% points. Its count includes its share of the bonds, so a formally empty shell has one too.", "In our tests against measurement (in arXiv:1505.05245 and arXiv:2007.11150), r²SCAN put the d states of Zn and Cd 1.6 to 3.2 eV too high.", "Energies are from the Fermi level, and states are counted down to −12 eV, or −17 for La 5d and Zn 3d. A shell may have gaps between its marks, so its centre is a mean and needn't be a level. Weight in a distant band can pull a mark far out, and the centre too.", "Densities of states are of both spins, and are converged to about 5%, except beside narrow peaks and in dips. Those at the Fermi level are averaged over about 0.1 eV, so beside a steep edge they take in its tail.", "The rest of the states lies in shells that aren't named, such as most elements' outer s, or in no orbital, as between the atoms. Most metals' empty p shells aren't projected on, so their neighbours' counts and shares take in part of that weight.", "The d shell of La is wide enough to take in part of the neighbours' states, so its weight in the filled states and at the Fermi level can be too high.", "The f shell of La is empty in the free atom, so its count is mixed in from other states, and its weight in the filled states and at the Fermi level depends much on the projection."], "structure": {"cell": {"a": 9.379, "b": 7.09, "c": 9.519, "beta": 119.12}, "sites": [["La", "4e", 0.0851, 0.1478, 0.4], ["La", "4e", 0.2639, 0.5437, 0.6784], ["La", "4e", 0.3208, 0.0221, 0.8082], ["Ni", "4e", 0.1047, 0.7286, 0.9244], ["Ni", "4e", 0.4283, 0.241, 0.5943], ["Zn", "4e", 0.4111, 0.6326, 0.0477]], "relaxed_in": "r²SCAN", "starting_structure": "a calculated one from the Alexandria database"}, "values": {"filled_shells": {"La 5d": {"electrons_per_atom": 2.5, "centre_eV": -1.79, "lower_mark_eV": -3.9, "upper_mark_eV": -0.3}, "La 4f": {"electrons_per_atom": 0.2, "centre_eV": -1.47, "lower_mark_eV": -2.8, "upper_mark_eV": -0.2}, "Ni 3d": {"electrons_per_atom": 8.9, "centre_eV": -2.01, "lower_mark_eV": -2.5, "upper_mark_eV": -1.5}, "Zn 3d": {"electrons_per_atom": 9.9, "centre_eV": -7.23, "lower_mark_eV": -7.4, "upper_mark_eV": -7.1}}, "states_at_the_fermi_level_per_eV_per_atom": 0.74, "mean_states_per_eV_per_atom_in_ranges_from_the_fermi_level": {"−1.5 to 0 eV": 0.67, "−0.3 to 0 eV": 0.69, "0 to 0.3 eV": 0.84, "0 to 1.5 eV": 0.96}, "shares_at_the_fermi_level_percent": {"La 5d": 60, "Ni 3d": 13, "La 4f": 7, "the rest": 20}, "states_at_the_fermi_level_per_eV_per_atom_of_its_element": {"La 5d": 0.89, "La 4f": 0.1, "Ni 3d": 0.3, "Zn 3d": 0.011}}, "ground_state": {"method": "r²SCAN", "program": "our DFT code", "energy_above_hull_meV_per_atom": 24, "magnetic_order": "none"}, "notes_on_the_results": {"notes": ["Within 1.5 eV of the Fermi level the density of states, per eV and atom and averaged over about 0.1 eV, is highest (1.24) at the upper end of that range. Within 1.5 eV of the Fermi level it is lowest (0.36) at −1.20 eV."]}, "run_times": {"this_property": ["Our DFT code, r²SCAN single point with density of states (24 atoms, 5×5×5 k-mesh, 640-point k-mesh for the density of states): 8.1 min on 16 vCPUs (Intel Xeon)."]}}